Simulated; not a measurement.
{"formula": "Y4PtAg3", "space_group": "P4/mmm", "property": "electric field gradients and quadrupole couplings", "method": {"name": "r²SCAN", "program": "dft", "known_error": "These runs use's own PAW data, which differ from the ground state's."}, "notes": ["The gradients are for atoms at rest. Vzz is the tensor's principal value of largest size. A site's number counts its element's sites in the structure's order.", "Spin–orbit coupling is left out, which can move the gradients at and beside Pt. In our tests it moved some heavy elements' by next to nothing, and Bi's in Bi₂Se₃ by over half.", "We haven't compared a gradient at Pt with measurement, so the known error doesn't cover it."], "caution": "Some of these results are doubtful; see the notes after them.", "structure": {"cell": {"a": 3.577, "c": 14.441}, "sites": [["Y", "2g", 0, 0, 0.1152], ["Y", "2g", 0, 0, 0.3725], ["Pt", "1c", 0.5, 0.5, 0], ["Ag", "1d", 0.5, 0.5, 0.5], ["Ag", "2h", 0.5, 0.5, 0.2469]], "relaxed_in": "r²SCAN", "starting_structure": "a calculated one from the Alexandria database"}, "values": {"sites": {"Y1": {"Vzz_1e21_V_per_m2": 0.97, "asymmetry": 0.0}, "Y2": {"Vzz_1e21_V_per_m2": -0.93, "asymmetry": 0.0}, "Pt": {"Vzz_1e21_V_per_m2": -3.61, "asymmetry": 0.0, "Vzz_axis": "along c"}, "Ag1": {"Vzz_1e21_V_per_m2": null}, "Ag2": {"Vzz_1e21_V_per_m2": 0.55, "asymmetry": 0.0}}}, "ground_state": {"method": "r²SCAN", "program": "dft", "energy_above_hull_meV_per_atom": 19, "magnetic_order": "none"}, "notes_on_the_results": {"notes": ["In 10²¹ V/m², Vzz comes out as −0.44 (asymmetry 0.00) at Ag1. That isn't given as a value, since it changes much with the k-points.", "At Pt, a coarser mesh of k-points changes the gradient by 21%.", "By Löwdin's projections in the DFT code, Pt's d orbitals hold 9.05 electrons, and dxy + dx²−y² − (dxz + dyz)/2 − dz² is +0.01, with z along the axis of Vzz. These counts move charge from anions to cations, so they compare only between sites with like neighbours, and to about 0.03 electron. A positive imbalance makes Vzz more positive, but uneven p orbitals, which aren't counted, often outweigh it.", "The gradient at Pt is what is left of large parts that cancel.", "At Y1, Y2 and Ag2, a coarser mesh of k-points may change the gradient by up to a quarter, or by 0.04 × 10²¹ V/m² where it is small."]}, "run_times": {"this_property": ["r²SCAN single point with electric field gradients (8 atoms, 2,048 k-points): 1.9 min on 4 vCPUs (Intel Xeon).", "r²SCAN single point with electric field gradients on a coarser k-mesh as a check (8 atoms, 972 k-points): 55 s on 4 vCPUs (Intel Xeon).", "r²SCAN single point (8 atoms, 484 k-points): 19 s on 4 vCPUs (AMD EPYC).", "Together these used 13 vCPU-minutes."]}}